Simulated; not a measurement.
{"formula": "FeGeSbO6", "space_group": "P-31c", "property": "magnetic ordering temperature, exchange couplings and magnons", "method": {"name": "r²SCAN+U (U = 2.5 eV on Fe) fit to collinear orders' energies, with a classical Monte Carlo", "program": "The DFT code and UppASD 6.0.2", "known_error": "On oxides and fluorides with a U it was mostly too low, and came within a quarter of the measured ordering temperature for 7 of 9 in our first test but only 1 of 11 in a second, where it gave 0.1 to 2 times the measured one, and it was far too high for a ferromagnetic iodide."}, "notes": ["The couplings are from the energies of collinear orders, with the relaxed crystal held. 11 runs were made, in cells of up to 36 atoms. The k-meshes have 24 to 75 points.", "The magnons are from linear spin-wave theory without anisotropy.", "The Curie–Weiss temperature is much rougher than an ordering temperature, and can have the wrong sign where couplings compete.", "A coupling's neighbours are the number of such pairs that an atom of its first site has, on average.", "With the same couplings, quantum spins S would have mean-field and Curie–Weiss temperatures (S + 1)/S times as large as these classical ones.", "With a U the couplings and magnons may still be too strong. Classical spins order too low, which can hide that in the temperature.", "The values leave out spin–orbit coupling.", "The remaining notes are on the crystal's structure and ground state.", "In our tests on oxides, the gap in r²SCAN with a U missed measured ones by 0.5 eV on average, and was about as often too wide as too narrow.", "r²SCAN+U can choose the wrong magnetic order, or give one to a crystal that really has none."], "caution": "The crystal's structure or ground state is in some doubt; see the notes after the results.", "values": {"neel_temperature_K": 58, "mean_field_temperature_K": 75, "curie_weiss_temperature_K": -83, "model_keeps_the_order": true, "magnon_bandwidth_meV": 8.2, "fastest_magnon_speed_km_per_s": 5.4, "slowest_magnon_speed_km_per_s": 4.0, "mean_spins_with_what_they_induce_μB": {"Fe": 5.0}, "chief_couplings": [{"pair": "Fe–Fe", "distance_Å": 4.38, "neighbours": 2, "spins": "opposed", "J_meV": -0.99}, {"pair": "Fe–Fe", "distance_Å": 4.99, "neighbours": 6, "spins": "parallel", "J_meV": -0.17}, {"pair": "Fe–Fe", "distance_Å": 6.64, "neighbours": 6, "spins": "opposed", "J_meV": -3.07}]}, "structure": {"cell": {"a": 4.989, "c": 8.764}, "sites": [["Fe", "2b", 0, 0, 0], ["Ge", "2c", "1/3", "2/3", 0.25], ["Sb", "2d", "2/3", "1/3", 0.25], ["O", "12i", 0.013, 0.3519, 0.1309]], "relaxed_in": "r²SCAN+U (U = 2.5 eV on Fe)", "starting_structure": "a calculated one from the Alexandria database"}, "ground_state": {"method": "r²SCAN+U", "program": "dft", "energy_above_hull_meV_per_atom": 72, "magnetic_order": "antiferromagnetic"}, "notes_on_the_results": {"notes": ["They are fitted to E = −Σ J e·e over pairs of unit vectors, so a positive J favours parallel spins. There are 4 couplings, out to 8.8 Å, which take in those of longer bonds. Of the couplings, 1 is too small to tell from none, and taken as none. The fit has no separate term for 2 bonds within that reach, the shortest at 6.64 Å, so their couplings are either missing or taken in by others. The fit misses the energies by 0.08 meV per spin, where those energies span 20 meV per spin.", "All of one atom's couplings add up to: Fe +19.4 meV. In such a sum each counts as positive where it favours this order. In the model, parallel spins lie 20 meV per spin above this order, with the structure held.", "In the model this order is stable against every small turn, so no spiral, canting or other order lies lower.", "The remaining notes are on the crystal's structure and ground state.", "Another structure of this formula, one built by analogy with a form of CrGeSbO₆, in space group P4_2nm, lies 63 meV per atom below the crystal."]}, "run_times": {"this_property": ["r²SCAN+U single point, 2 runs (18 atoms, 75 k-points, spin-polarised): 11 to 13 s each on 4 vCPUs (AMD EPYC).", "r²SCAN+U single point, 9 runs (36 atoms, spin-polarised): from 10 s (24 k-points) to 15 s (48 k-points) on 16 vCPUs (AMD EPYC), summing to 1.7 min.", "UppASD, classical Heisenberg Monte Carlo temperature scan with the model's ground state and spin waves (2 spins and 14 couplings per cell, supercells of some thousands of spins): 30 s on 16 vCPUs (AMD EPYC).", "Together these used 37 vCPU-minutes."]}}